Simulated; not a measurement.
{"formula": "CaCO3", "space_group": "R-3c", "property": "elastic stiffness", "method": {"name": "r²SCAN, from the stresses under strains of about 1% with the atoms relaxed, at 0 K", "program": "dft", "known_error": "In our tests of r²SCAN on semiconductors and insulators without moments, the bulk modulus was typically 6% from the measured one (167 crystals), and the shear modulus 4%, mostly too high (57)."}, "notes": ["The constants are the independent ones, in Voigt's notation, with x along a and y in the plane of a and b.", "The first three moduli are a polycrystal's, as Hill's means of Reuss's and Voigt's bounds, and they give the sound speeds and the Debye temperature. The hydrostatic bulk modulus is a single crystal's, in the limit of zero pressure. The minimum conductivity is Cahill's estimate of what vibrations alone would carry in the same solid fully disordered, at high temperature, and isn't the crystal's.", "An elastically stable crystal can still have unstable vibrations.", "The remaining notes are on the crystal's structure and ground state.", "The gap in r²SCAN is typically 20 to 30% too narrow, by our tests."], "caution": "Some of these results are doubtful; see the notes after them.", "values": {"bulk_modulus_GPa": 83.2, "shear_modulus_GPa": 33.4, "young_modulus_GPa": 88.4, "poisson_ratio": 0.32, "elastically_stable": true, "elastic_constants_GPa": {"C11": 160, "C12": 66.0, "C13": 60.7, "C33": 89.5, "C44": 35.9, "C14": 21.4}, "density_g_per_cm3": 2.71, "hydrostatic_bulk_modulus_GPa": 79.3, "bulk_modulus_bounds_GPa": [79.3, 87.1], "shear_modulus_bounds_GPa": [28.3, 38.5], "universal_anisotropy_index": 1.9, "bulk_over_shear_modulus": 2.49, "young_moduli_along_x_y_z_GPa": [92.3, 92.3, 56.8], "linear_compressibilities_along_x_y_z_per_TPa": [2.25, 2.25, 8.13], "longitudinal_sound_speed_km_per_s": 6.86, "transverse_sound_speed_km_per_s": 3.51, "mean_sound_speed_km_per_s": 3.93, "debye_temperature_K": 508, "minimum_lattice_thermal_conductivity_W_per_m_K": 1.5}, "measured": ["The measured bulk modulus is 76.1 GPa, a Voigt–Reuss–Hill average, at room temperature, from elastic constants by Brillouin spectroscopy, on a single crystal (Chen et al., American Mineralogist, 2001).", "The measured isotropic shear modulus is 32.8 GPa, a Voigt–Reuss–Hill average, at room temperature, from elastic constants by Brillouin spectroscopy, on a single crystal (Chen et al., American Mineralogist, 2001).", "The measured isotropic Poisson's ratio is 0.309, at room temperature, from the bulk and shear moduli (assessed by Schmitt, Treatise on Geophysics, 2015).", "The measured hardness is 1.08 GPa, a mean Vickers hardness, by microindentation, on polished sections of the mineral (Young, thesis, 1961).", "The measured longitudinal speed of sound is 6.53 km/s, from the elastic constants, on a single crystal (quoted by Kieffer, Reviews of Geophysics and Space Physics, 1979).", "The measured transverse speed of sound is 3.44 km/s, from the bulk and shear moduli (assessed by Schmitt, Treatise on Geophysics, 2015).", "The measured elastic constants are C₁₁ = 149.4 GPa, C₁₂ = 57.9 GPa, C₁₃ = 53.5 GPa, C₃₃ = 85.2 GPa and C₄₄ = 34.1 GPa, at room temperature, by Brillouin spectroscopy, on a single crystal (Chen et al., American Mineralogist, 2001).", "The measured elastic constant C₆₆ is 46 GPa, at room temperature, by Brillouin spectroscopy, on a natural crystal (quoted by Pennacchioni, thesis, 2022).", "Crystals usually soften as they warm, so a modulus that is measured at room temperature tends to lie below the true one at 0 K.", "A hardness depends on the load, and on the sample's defects and grain size.", "Measured: C11 144.8 GPa (calcite, single crystal, 348 K).", "Measured: C11 137.4 GPa (calcite, single crystal, 298 K).", "Measured: C11 144 GPa (calcite).", "Measured: C12 55.78 GPa (calcite, single crystal, 300 K).", "Measured: C12 57.1 GPa (calcite, single crystal, 298 K).", "Measured: C12 53.9 GPa (calcite).", "Measured: C13 53.5 GPa (calcite).", "Measured: C13 53.32 GPa (calcite, single crystal, 348 K).", "Measured: C33 84 GPa (calcite).", "Measured: C33 84.3 GPa (calcite, single crystal).", "Measured: C44 33.5 GPa (calcite).", "Measured: C44 32.1 GPa (calcite, single crystal, 348 K).", "Measured: C44 32.7 GPa (calcite, single crystal, 298 K).", "Measured: Debye temperature 495 K (298 K, from elastic constants, sound velocities).", "Measured: Debye temperature 494.8 K (calcite, single crystal, 298 K, from elastic constants, Hill average from single-crystal elastic constants, ultrasonic pulse).", "Measured: Debye temperature 494.5 K (calcite, single crystal, 298 K, from elastic constants, Hill average from single-crystal elastic constants, ultrasonic pulse).", "Measured: Poisson's ratio 0.314 (calcite, 298 K, Hill average of single-crystal stiffnesses, ultrasonic pulse).", "Measured: Poisson's ratio 0.31 (calcite).", "Measured: Young's modulus 88.3 GPa (polycrystal, 298 K, pressed powder compact, extrapolated to zero porosity, four-point beam flexure).", "Measured: Young's modulus 88.3 GPa (polycrystal, pressed powder compact, 8 um particles, extrapolated to zero porosity, beam bending).", "Measured: Young's modulus 85 GPa (calcite).", "Measured: bulk modulus 74.7 GPa (adiabatic).", "Measured: bulk modulus 73.5 GPa.", "Measured: density 2.72 g/cm³ (calcite).", "Measured: density 2.7 g/cm³ (calcite).", "Measured: density 2.7 g/cm³ (298 K).", "Measured: longitudinal speed of sound 6.26 km/s (calcite, average for zero-porosity isotropic aggregate).", "Measured: longitudinal speed of sound 6.66 km/s (calcite).", "Measured: longitudinal speed of sound 6.53 km/s (calcite).", "Measured: shear modulus 32 GPa (calcite, isotropic polycrystal average).", "Measured: transverse speed of sound 3.44 km/s (calcite, isotropic average).", "Measured: transverse speed of sound 3.36 km/s (calcite, isotropic polycrystal average).", "Measured: transverse speed of sound 3.27 km/s (calcite, isotropic polycrystalline average)."], "structure": {"cell": {"a": 5.003, "c": 16.97}, "sites": [["Ca", "6b", 0, 0, 0], ["C", "6a", 0, 0, 0.25], ["O", "18e", 0.2571, 0, 0.25]], "relaxed_in": "r²SCAN", "starting_structure": "a measured one from the Crystallography Open Database"}, "ground_state": {"method": "r²SCAN", "program": "dft", "energy_above_hull_meV_per_atom": 0, "magnetic_order": "none"}, "notes_on_the_results": {"notes": ["The crystal is so anisotropic that its polycrystal's shear modulus, and what follows from that, is only a rough guide."]}, "run_times": {"this_property": ["r²SCAN relaxation in a fixed cell for the elastic constants, 4 runs (10 atoms, 196 k-points, 5 steps): 7 to 29 s each on 16 vCPUs (AMD EPYC), summing to 54 s.", "r²SCAN relaxation in a fixed cell for the elastic constants (10 atoms, 196 k-points, 1 step): 6 s on 4 vCPUs (AMD EPYC).", "Together these used 15 vCPU-minutes."]}}